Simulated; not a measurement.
{"formula": "Sr3Zn3In", "space_group": "Cmcm", "property": "relaxed structure and formation energy", "method": {"name": "r²SCAN", "program": "dft", "known_error": "On alloys and other crystals with few anions or none in our tests, it missed measured formation enthalpies by 0.05 eV per atom and volumes by 1.5% on average. Its competing phases and elements may have used any of our builds. Put on one zero, their energies agreed within 0.13 meV per atom in nine of ten, but about one magnetic run in fifty ended in another state."}, "notes": ["A learned potential took the relaxation's first steps, and DFT finished it. No distortion of lower symmetry was looked for, except any that an order of spins or orbitals brings, so the crystal may be unstable against one.", "The hull is built from a list of measured and predicted phases of these elements, in the same method. Most of those were relaxed by a learned potential and then loosely by DFT, which in a few left the potential's cell as it was.", "The states at the Fermi level are averaged over about 0.1 eV.", "A label such as Sr1 counts that element's sites, in the structure's order.", "The formation energy is relative to fcc Sr (ferromagnetic in r²SCAN, unlike the real metal; the moments lower that metal by about 8 meV per Sr atom), hcp Zn and tetragonal In.", "Our list of phases has no other structure of this formula, so none was compared."], "structure": {"cell": {"a": 4.679, "b": 11.509, "c": 14.815}, "sites": [["Sr", "4c", 0, 0.0101, 0.25], ["Sr", "8f", 0, 0.2813, 0.6033], ["Zn", "4c", 0, 0.3142, 0.25], ["Zn", "8f", 0, 0.431, 0.0958], ["In", "4a", 0, 0, 0]], "relaxed_in": "r²SCAN", "before_relaxation": {"source": "a calculated one from the Alexandria database", "space_group": "Cmcm", "cell": {"a": 4.74, "b": 11.528, "c": 14.947}, "sites": [["Sr", "4c", 0, 0.0041, 0.25], ["Sr", "8f", 0, 0.2851, 0.6032], ["Zn", "4c", 0, 0.3047, 0.25], ["Zn", "8f", 0, 0.4268, 0.0971], ["In", "4a", 0, 0, 0]]}}, "values": {"formation_energy_eV_per_atom": -0.315, "energy_above_hull_meV_per_atom": 16, "cohesive_energy_eV_per_atom": 2.06, "band_gap_eV": 0.0, "states_at_fermi_level_per_eV_per_atom": 0.45, "unenhanced_sommerfeld_coefficient_mJ_per_K2_per_mol_of_atoms": 1.07, "density_g_per_cm3": 4.78, "volume_Å3_per_atom": 28.49, "magnetic_order": "none", "dimensions_of_bonding": 3, "is_polar": false, "nearest_neighbours_Å": {"Zn–Zn": 2.65, "Zn–In": 2.85, "Sr–Zn": 3.25}, "neighbours": {"Sr1": "7 Zn (2 at 3.25, 4 at 3.39 and 1 at 3.50 Å), 2 In at 3.71 Å and 6 Sr at 4.00 Å", "Sr2": "6 Zn (1 at 3.31, 4 at 3.38 and 1 at 3.42 Å), 3 In (1 at 3.58 and 2 at 3.76 Å) and 5 Sr (2 at 3.92 and 3 at 4.00 Å)", "Zn1": "2 Zn at 2.65 Å (119° apart) and 7 Sr (2 at 3.25, 4 at 3.38 and 1 at 3.50 Å)", "Zn2": "2 Zn at 2.65 and 3.25 Å, 2 In at 2.85 Å and 6 Sr at 3.31 to 3.42 Å", "In": "4 Zn at 2.85 Å and 8 Sr (2 at 3.58, 2 at 3.71 and 4 at 3.76 Å) [icosahedron]"}, "lowest_mixture_of_other_formulas": [{"formula": "SrZn2", "space_group": "Imma", "share_of_atoms": 0.643, "formation_energy_eV_per_atom": -0.246, "structure_is_from": "the Materials Project"}, {"formula": "Sr3In2", "space_group": "C2/c", "share_of_atoms": 0.357, "formation_energy_eV_per_atom": -0.484, "structure_is_by_analogy": true}], "energy_above_that_mixture_meV_per_atom": 16}, "notes_on_the_results": {"notes": ["The relaxed crystal is itself among the listed phases, one from Alexandria.", "No lower state came from starting with parallel spins."]}, "run_times": {"relaxation_and_ground_state": ["The learned potential PET-MAD, first guess at the structure, which DFT may not use (14 atoms): 15 s on 4 vCPUs (AMD EPYC).", "r²SCAN single point, 2 runs (14 atoms): 19 s (96 k-points, light settings) and 50 s (24 k-points, spin-polarised) on 4 vCPUs (AMD EPYC).", "r²SCAN single point, 3 runs (14 atoms): from 15 s (288 k-points) to 26 s (96 k-points, spin-polarised, light settings) on 16 vCPUs (AMD EPYC), summing to 57 s.", "r²SCAN relaxation (14 atoms, 96 k-points, 5 steps): 20 s on 16 vCPUs (AMD EPYC).", "r²SCAN single point with band energies (14 atoms, 180 k-points, bands at 124 k-points): 23 s on 16 vCPUs (AMD EPYC).", "Together these used 32 vCPU-minutes."]}}